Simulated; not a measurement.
{"formula": "Pd3In", "space_group": "I4/mmm", "property": "electron–phonon coupling and superconductivity", "method": {"name": "Harmonic phonons and their coupling to the electrons by linear response in r²SCAN, without spin–orbit coupling, and then the isotropic Eliashberg equations, with an assumed μ* of 0.13, the conventional value (arXiv:cond-mat/9604124), which we take at the phonons' root mean square energy", "program": "dft", "known_error": "In our tests on 39 superconductors it gave 0.3 to 5.5 times the measured transition temperature, and typically 1.3 times, on 20 its λ was typically 1.5 times the value inferred from experiment, and a few metals that hardly superconduct, or don't, got transitions of up to 12 K."}, "notes": ["The mesh of phonons stands for a supercell 11 Å wide. The electrons' smearing of 0.4 eV, with which the phonons were calculated, can hide a weak charge-density wave. For the sums over the Fermi surface, the phonons and their coupling were interpolated onto a much denser mesh.", "A transition temperature of zero means that none was found down to 0.1 K."], "caution": "The crystal's structure or ground state is in some doubt; see the notes after the results.", "values": {"electron_phonon_coupling_lambda": 0.13, "lambda_by_the_element_that_moves": {"Pd": 0.1, "In": 0.03}, "three_lowest_branches_share_of_lambda_percent": 33, "most_strongly_coupled_share_of_the_zone_that_gives_half_of_lambda_percent": 44, "superconducting_temperature_K": 0.0, "superconducting_temperature_at_other_mu_star_K": {"0.10": 0, "0.16": 0}, "superconducting_temperature_anisotropic_K": 0.0, "sommerfeld_coefficient_with_phonon_enhancement_mJ_per_K2_per_mol_of_formula_units": 3.7, "states_of_both_spins_at_fermi_level_per_eV_per_atom": 0.34, "plasma_energy_eV": 5.9, "root_mean_square_fermi_speed_1e6_m_per_s": 0.79, "coupling_weighted_logarithmic_mean_phonon_energy_meV": 13, "coupling_weighted_root_mean_square_phonon_energy_meV": 15, "lambda_times_mean_square_phonon_energy_meV2": 31, "phonon_energy_below_which_half_of_lambda_lies_meV": 14, "highest_phonon_energy_meV": 25}, "structure": {"cell": {"a": 4.122, "c": 7.527}, "sites": [["Pd", "2a", 0, 0, 0], ["Pd", "4d", 0, 0.5, 0.25], ["In", "2b", 0, 0, 0.5]], "relaxed_in": "r²SCAN", "starting_structure": "a calculated one from the Materials Project"}, "ground_state": {"method": "r²SCAN", "program": "dft", "energy_above_hull_meV_per_atom": 6, "magnetic_order": "none"}, "notes_on_the_results": {"notes": ["With an eighth of the points on the mesh for the Fermi surface, λ comes out within 1%. The full mesh's density of states is within 3% of the converged one. The phonons' own mesh wasn't refined. At q = (0.5, 0, 0.5) in the reciprocal axes of the cell that is given, where a distortion would double the primitive cell, the phonons are merely interpolated, so an instability there could be missed.", "The remaining notes are on the crystal's structure and ground state.", "The crystal lies 6 meV per atom above another structure of this formula, one from the Materials Project in space group I4/mmm too but with its atoms arranged differently."]}, "run_times": {"this_property": ["r²SCAN single point (4 atoms, 128 k-points): 7 s on 4 vCPUs (Intel Xeon).", "r²SCAN relaxation (4 atoms, 600 k-points, 6 steps): 12 s on 4 vCPUs (Intel Xeon).", "r²SCAN relaxation (4 atoms, 3,456 k-points, 6 steps): 13 s on 16 vCPUs (Intel Xeon).", "r²SCAN DFPT electron–phonon coupling with its ground state, Boltzmann resistivity and Eliashberg equations (4 atoms, 432 k-points, 16-point q-mesh, 8,192-point fine k- and q-mesh): 2.6 h on 16 vCPUs (Intel Xeon).", "Together these used 42 vCPU-hours."]}}